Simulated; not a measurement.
{"formula": "C10H12I2N2", "space_group": "P-1", "property": "Bader charges", "method": {"name": "r²SCAN+rVV10, with Bader's analysis of the density", "program": "our DFT code", "known_error": "In our tests on over 100 crystals, our DFT code's and VASP's mean charges of an element differed by 0.01 e in the median, and by about 0.3 e at most, in perchlorates, where our DFT code's match a calculation with all the electrons."}, "notes": ["Sites are numbered by element in the order of the structure's list, and are given only where an element's atoms differ by 0.05 e or more.", "A Bader charge is not an oxidation state: in a salt it's usually smaller, and in an alloy it also counts how the atoms share the space.", "Our own script averages the atoms' charges, and gives any maximum of the density on a bond between two like atoms of a non-metal or metalloid to those atoms.", "The values leave out spin–orbit coupling.", "The remaining notes are on the crystal's structure and ground state.", "In a crystal of molecules, the gap in r²SCAN+rVV10 was typically 35 to 45% narrower than by G₀W₀ in our tests.", "With spin–orbit coupling a gap in r²SCAN+rVV10 is usually too narrow, so it needn't be nearer the real one than the gap without."], "structure": {"cell": {"a": 7.161, "b": 9.048, "c": 10.871, "alpha": 68.06, "beta": 74.51, "gamma": 67.91}, "sites": [["C", "2i", 0.2351, 0.1628, 0.1956], ["C", "2i", 0.2401, 0.0813, 0.1105], ["C", "2i", 0.2491, 0.3281, 0.1486], ["C", "2i", 0.2573, 0.1594, 0.9715], ["C", "2i", 0.2529, 0.4098, 0.0067], ["C", "2i", 0.2515, 0.5785, 0.9512], ["C", "2i", 0.2509, 0.6662, 0.0299], ["C", "2i", 0.2598, 0.3218, 0.9213], ["C", "2i", 0.2614, 0.4223, 0.2242], ["C", "2i", 0.2599, 0.5857, 0.1673], ["H", "2i", 0.0862, 0.1398, 0.3922], ["H", "2i", 0.1836, 0.9606, 0.3561], ["H", "2i", 0.1628, 0.3148, 0.4277], ["H", "2i", 0.2276, 0.9556, 0.1524], ["H", "2i", 0.2487, 0.7958, 0.9855], ["H", "2i", 0.2502, 0.6376, 0.8441], ["H", "2i", 0.2627, 0.0934, 0.9048], ["H", "2i", 0.2646, 0.387, 0.8145], ["H", "2i", 0.2689, 0.6511, 0.2303], ["H", "2i", 0.3054, 0.4325, 0.4011], ["H", "2i", 0.3432, 0.0364, 0.3792], ["H", "2i", 0.4199, 0.243, 0.3794], ["N", "2i", 0.2108, 0.0717, 0.3385], ["N", "2i", 0.2894, 0.3469, 0.3657], ["I", "2i", 0.2177, 0.6508, 0.5277], ["I", "2i", 0.2739, 0.0059, 0.6737]], "relaxed_in": "r²SCAN+rVV10", "starting_structure": "a measured one from the Crystallography Open Database"}, "values": {"mean_charges_e": {"C": 0.05, "H": 0.27, "N": -1.17, "I": -0.7}, "charges_of_unlike_sites_e": {"C1": 0.26, "C2": 0.01, "C3": 0.02, "C4": -0.02, "C5": 0.0, "C6": -0.02, "C7": -0.01, "C8": -0.03, "C9": 0.25, "C10": 0.01, "H1": 0.46, "H2": 0.47, "H3": 0.46, "H4": 0.06, "H5": 0.07, "H6": 0.08, "H7": 0.09, "H8": 0.08, "H9": 0.07, "H10": 0.48, "H11": 0.47, "H12": 0.47}, "mean_basin_volumes_Å3": {"C": 10.5, "H": 4.9, "N": 12.4, "I": 52.9}}, "ground_state": {"method": "r²SCAN+rVV10", "program": "our DFT code", "energy_above_hull_meV_per_atom": 164, "magnetic_order": "none"}, "run_times": {"this_property": ["Our DFT code, r²SCAN+rVV10 single point with Bader charges (52 atoms, 72 k-points): 42 s on 16 vCPUs (Intel Xeon)."]}}